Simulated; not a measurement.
{"formula": "Nd2MgTiO6", "space_group": "P2_1/c", "property": "Bader charges", "method": {"name": "r²SCAN, with Bader's analysis of the density", "program": "our DFT code", "known_error": "In our tests on ten compounds of lanthanides with 4f in the core, our DFT code's charge on the lanthanide was 0.03 to 0.08 e higher than VASP's, and no other element's differed by more."}, "notes": ["A Bader charge is not an oxidation state: in a salt it's usually smaller, and in an alloy it also counts how the atoms share the space.", "Our own script averages the atoms' charges, and gives any maximum of the density on a bond between two like atoms of a non-metal or metalloid to those atoms.", "The remaining notes are on the crystal's structure and ground state.", "Nd is calculated as trivalent, with its 4f electrons held in the core, so their moment and levels are left out. Its PAW file is pslibrary's, regenerated with an added f projector that was set by agreement with VASP.", "The gap in r²SCAN is usually too narrow, but the 4f levels that are left out, above all Pr's and Tb's, can really lie inside a wide gap, and make the real one narrower still."], "structure": {"cell": {"a": 5.462, "b": 5.613, "c": 9.507, "beta": 125.05}, "sites": [["Nd", "4e", 0.2374, 0.051, 0.7493], ["Mg", "2a", 0, 0, 0], ["Ti", "2d", 0.5, 0, 0.5], ["O", "4e", 0.1683, 0.1997, 0.4545], ["O", "4e", 0.2527, 0.7137, 0.4516], ["O", "4e", 0.345, 0.0254, 0.2567]], "relaxed_in": "r²SCAN", "starting_structure": "a calculated one from the Open Quantum Materials Database"}, "values": {"mean_charges_e": {"Nd": 2.2, "Mg": 1.75, "Ti": 2.32, "O": -1.41}, "mean_basin_volumes_Å3": {"Nd": 15.8, "Mg": 4.4, "Ti": 6.6, "O": 12.8}}, "ground_state": {"method": "r²SCAN", "program": "our DFT code", "energy_above_hull_meV_per_atom": 0, "magnetic_order_without_4f_moments": "none"}, "run_times": {"this_property": ["Our DFT code, r²SCAN single point with Bader charges (20 atoms, 168 k-points): 13 s on 16 vCPUs (AMD EPYC)."]}}